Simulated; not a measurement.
{"formula": "W6Mo", "space_group": "R-3", "property": "optical response and colour of a metal", "method": {"name": "r²SCAN", "program": "dft", "known_error": "In our tests on 21 metals, its reflectance near 633 nm missed the measured one by 4 percentage points in the median, but by 19 to 28 in copper, TiN and AuAl₂, and in an earlier test by 38 in VN."}, "notes": ["The spectrum is that of independent particles, without local fields or spin–orbit coupling. The free electrons' damping isn't calculated, but taken as 0.1 eV. The transitions between bands are smeared by 0.1 eV, and their lifetimes, which would smooth peaks and dips, are left out.", "A reflectance is a flat surface's at normal incidence, and the colour is that of its mirror reflection in daylight. They and ε are means over polarisations. The film is free-standing and has that mean ε, and the sunlight is AM1.5G. The sphere is far smaller than the wavelength, and a value for a range is a mean over photon energy.", "The lowest plasmon is taken as the first energy at which ε₁ rises through zero with an ε₂ under 2, or under 5 if that zero is sharp. The strongest peak of energy loss can lie far higher. Over 8 eV ε₁ often grazes zero, so the plasmon can be many eV wide, and another zero could have counted. Its energy hasn't been tested against measurement."], "structure": {"cell": {"a": 11.846, "c": 2.743}, "sites": [["W", "18f", 0.0476, 0.2381, 0.6677], ["Mo", "3a", 0, 0, 0]], "relaxed_in": "r²SCAN", "starting_structure": "a calculated one from the Alexandria database"}, "values": {"unscreened_plasma_energy_of_free_electrons_eV": 7.17, "least_unscreened_plasma_energy_over_polarisations_eV": 7.09, "polarisation_of_plasmon_and_onset": "none, as they are those of the mean ε", "lowest_plasmon_eV": 10.43, "interband_onset_eV": null, "reflectance_percent": {"450 nm": 52, "550 nm": 56, "633 nm": 55, "650 nm": 55}, "permittivity_at_633_nm": {"ε1": 5.9, "ε2": 26}, "interband_ε2": {"0.5 eV": 22, "0.75 eV": 28, "1 eV": 21, "1.25 eV": 17, "1.5 eV": 19, "2 eV": 26, "3 eV": 21, "5 eV": 21}, "colour_CIELAB": {"L*": 80, "a*": -2, "b*": 3, "C*": 3}, "sunlight_absorbed_by_an_opaque_piece_percent": 38, "daylight_through_a_10_nm_film_percent": 16, "width_of_hyperbolic_range_eV": 0.0, "absorption_of_a_small_sphere_in_water_um2_per_um3": {"400 to 700 nm": 10, "700 to 1350 nm": 5.4}, "mean_interband_ε2_from_800_to_2500_nm": 22}, "ground_state": {"method": "r²SCAN", "program": "dft", "energy_above_hull_meV_per_atom": 4, "magnetic_order": "none"}, "notes_on_the_results": {"notes": ["The free electrons' plasma energy is 7.17 eV (7.1 across c and 7.3 along c). The mean ε₁ first rises through zero at 1.47 eV, but with an ε₂ of 20 that is too damped to count as a plasmon. The lowest zero that is sharp, or has little loss, is the plasmon at 10.43 eV.", "Up to 8 eV, the mean ε₂ of the transitions between bands has local peaks of 27 at 2.1 eV and 27 at 5.4 eV. It is already over 1 at 0.3 eV, the lowest energy that is looked at, so no onset is given. A clear window, in which it stays under 1 just above the plasmon, is looked for only where the plasmon lies under 5 eV.", "The absorption of a small sphere of it in water has no strong, clear peak between 0.5 and 5 eV, but rises to 23 μm² per μm³ by 5 eV. The sphere's plasmon needs ε₁ near −3.5 and a small ε₂."]}, "run_times": {"this_property": ["r²SCAN single point with independent-particle optics (7 atoms, 640 k-points, 69 empty bands): 23 min on 4 vCPUs (AMD EPYC)."]}}